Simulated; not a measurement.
{"formula": "Sr2SiO4", "space_group": "Fddd", "property": "Seebeck coefficient against doping and temperature", "of": {"carriers": "electrons"}, "method": {"name": "Boltzmann equation at a constant relaxation time, on HSE06's bands with spin–orbit coupling, as our own script fitted them to its levels and r²SCAN's", "program": "The DFT code and BoltzTraP2 26.3.1", "known_error": "In our only tests with gaps over 1 eV in r²SCAN, on three oxides and TiCoSb, whose gaps reach 2.2 eV, it fell short of all 14 measured coefficients, typically by a third."}, "notes": ["BoltzTraP2 interpolated the bands from 194 k-points that symmetry leaves distinct, and misses further points near the edges by about 1 meV.", "Each mass is that of one parabolic band with as many electrons and the same conductivity or Seebeck coefficient.", "The values without an axis are for grains of all orientations side by side.", "While one sign of carrier conducts, the coefficient depends on how the relaxation time changes with energy, and not on its length. The second set of values has scattering in proportion to the density of states, which in doped crystals missed measurements by more, nearly always falling short, and sometimes had the wrong sign.", "The highest power factor is sought among the dopings of 10¹⁷ to 10²¹ per cm³ that give the coefficient the carriers' own sign, and leave the Fermi level within 0.5 eV of the gap.", "Doping only moves the Fermi level in the static crystal's bands, which is crude at 10²¹ per cm³. Phonon drag and polarons are left out, and whether the crystal can be so doped or so heated isn't calculated.", "The remaining notes are on the crystal's structure and ground state.", "The gap in r²SCAN is typically 20 to 30% too narrow, by our tests."], "caution": "Some of these results are doubtful; see the notes after them.", "structure": {"origin_choice": 2, "cell": {"a": 6.404, "b": 10.188, "c": 12.957}, "sites": [["Sr", "16f", 0.125, 0.4396, 0.125], ["Si", "8a", 0.125, 0.125, 0.125], ["O", "32h", 0.026, 0.2762, 0.4422]], "relaxed_in": "r²SCAN", "starting_structure": "a calculated one from the Open Quantum Materials Database"}, "values": {"net_doping_per_cm3": [1e+18, 1e+19, 1e+20, 1e+21], "seebeck_coefficient_microvolt_per_K": {"300 K": [-385, -196, -60, null], "600 K": [-475, -280, -111, null], "900 K": [-529, -332, -151, null]}, "seebeck_coefficient_with_scattering_by_density_of_states_microvolt_per_K": {"300 K": [-336, -155, -38, null], "600 K": [-427, -234, -76, null], "900 K": [-479, -283, -109, null]}, "seebeck_coefficient_by_axis_microvolt_per_K": {"a": {"300 K": [-386, -197, -60, null], "600 K": [-476, -281, -112, null], "900 K": [-529, -333, -152, null]}, "b": {"300 K": [-385, -196, -60, null], "600 K": [-475, -280, -111, null], "900 K": [-529, -332, -151, null]}, "c": {"300 K": [-385, -196, -60, null], "600 K": [-475, -280, -111, null], "900 K": [-528, -331, -150, null]}}, "conductivity_over_relaxation_time_1e18_per_ohm_m_s": {"300 K": [0.064, 0.64, 6.1, null], "600 K": [0.063, 0.63, 6.0, null], "900 K": [0.061, 0.61, 5.9, null]}, "conductivity_over_relaxation_time_by_axis_1e18_per_ohm_m_s": {"a": {"300 K": [0.066, 0.66, 6.3, null], "600 K": [0.064, 0.64, 6.2, null], "900 K": [0.063, 0.63, 6.1, null]}, "b": {"300 K": [0.07, 0.7, 6.7, null], "600 K": [0.068, 0.68, 6.6, null], "900 K": [0.066, 0.66, 6.4, null]}, "c": {"300 K": [0.058, 0.57, 5.5, null], "600 K": [0.056, 0.56, 5.4, null], "900 K": [0.054, 0.54, 5.2, null]}}, "fermi_level_above_the_conduction_band_bottom_eV": {"300 K": [-0.05, 0.02, 0.17, null], "600 K": [-0.15, -0.03, 0.16, null], "900 K": [-0.28, -0.1, 0.14, null]}, "conductivity_mass_in_electron_masses": {"300 K": [0.44, 0.44, 0.46, null], "600 K": [0.45, 0.45, 0.47, null], "900 K": [0.46, 0.46, 0.48, null]}, "seebeck_mass_in_electron_masses": {"300 K": [0.43, 0.43, 0.44, null], "600 K": [0.43, 0.44, 0.44, null], "900 K": [0.44, 0.44, 0.44, null]}, "highest_power_factor_over_relaxation_time_1e10_W_per_m_K2_s": {"300 K": 2.7, "600 K": 7.6, "900 K": 14}, "doping_at_that_power_factor_per_cm3": {"300 K": 3e+19, "600 K": 7e+19, "900 K": 1e+20}, "seebeck_coefficient_at_that_power_factor_microvolt_per_K": {"300 K": -131, "600 K": -132, "900 K": -136}, "gap_of_these_bands_eV": 5.67}, "ground_state": {"method": "r²SCAN", "program": "dft", "energy_above_hull_meV_per_atom": 53, "magnetic_order": "none"}, "notes_on_the_results": {"notes": ["The bands are r²SCAN's, corrected by a fit to HSE06's own levels at 38 k-points. Near the edges the fit misses a point that is left out of it by about 2 meV, on average.", "The bands have a gap of 5.67 eV, against a gap of 4.66 eV in r²SCAN with spin–orbit coupling.", "Within 0.3 eV of their bottom, the conduction bands have minima at Γ (one valley).", "A null Seebeck coefficient at one doping is where the Fermi level would lie over 0.5 eV beyond the gap, which wasn't calculated.", "The remaining notes are on the crystal's structure and ground state.", "The crystal lies 53 meV per atom above another structure of this formula, one from the Materials Project in space group P2_1/c."]}, "run_times": {"this_property": ["r²SCAN+SOC single point with band energies, 4 runs (14 atoms, 45 k-points): from 12 s (bands at 8 k-points) to 40 s (bands at 149 k-points) on 16 vCPUs (AMD EPYC), summing to 85 s.", "Gaussian-process model of a hybrid's correction to the bands, 3 runs: 1 to 2 s each on 4 vCPUs (AMD EPYC), summing to 4 s.", "HSE06+SOC single point with band energies, 2 runs (14 atoms, 3×3×3 k-mesh, light settings): 65 s (bands at 12 k-points) and 71 s (bands at 18 k-points) on 16 vCPUs (AMD EPYC).", "BoltzTraP2, band interpolation and Boltzmann transport (14 atoms, 10 bands, 194 irreducible k-points): 5 s on 4 vCPUs (AMD EPYC).", "BoltzTraP2, band interpolation and search for valleys (14 atoms, 10 bands, 194 irreducible k-points): 2 s on 4 vCPUs (AMD EPYC).", "Together these used 60 vCPU-minutes."]}}